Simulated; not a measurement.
{"formula": "RhTe2Br", "space_group": "C2/m", "property": "effective masses", "method": {"name": "r²SCAN+rVV10 without spin–orbit coupling or phonons, as the bare bands' conductivity masses, averaged over each edge's carriers at 300 K", "program": "The DFT code and BoltzTraP2 26.3.1", "known_error": "We have no test on the edges of a gap that may lie between d levels, whose masses depend strongly on the functional."}, "notes": ["The layers lie in the bc plane.", "A carrier's mass is the harmonic mean over directions.", "The distance to the next band is the least at one k-point, among the states within 0.1 eV of the edge.", "Spin–orbit coupling on its heavy atoms can change the masses markedly.", "Coordinates of k are in the reciprocal axes of the conventional cell."], "caution": "Some of these results are doubtful; see the notes after them.", "values": {"electron_mass_mₑ": 0.67, "electron_masses_by_direction_mₑ": {"along b": 0.45, "at 6° from a": 0.76, "at 6° from the normal to the ab plane": 1.1}, "electron_mass_within_layers_mₑ": 0.64, "electron_density_of_states_mass_mₑ": 1.7, "effective_density_of_conduction_states_at_300_K_per_cm3": 5.5e+19, "conduction_bottom_at": "near k = (0.38, 0.32, 0.17)", "distance_to_the_next_conduction_band_eV": 0.76, "hole_mass_mₑ": 0.49, "hole_masses_by_direction_mₑ": {"at 14° from the normal to the bc plane": 0.37, "at 14° from c": 0.53, "along b": 0.64}, "hole_mass_within_layers_mₑ": 0.57, "hole_density_of_states_mass_mₑ": 0.48, "effective_density_of_valence_states_at_300_K_per_cm3": 8.2e+18, "valence_top_at": "zone-boundary point k = (0, 0, 0.5)", "distance_to_the_next_valence_band_eV": 0.62}, "structure": {"cell": {"a": 12.869, "b": 3.831, "c": 9.12, "beta": 104.21}, "sites": [["Rh", "4i", 0.1855, 0, 0.3145], ["Te", "4i", 0.1765, 0, 0.5991], ["Te", "4i", 0.1763, 0, 0.0264], ["Br", "4i", 0.4601, 0, 0.7478]], "relaxed_in": "r²SCAN+rVV10", "starting_structure": "a calculated one from the Alexandria database"}, "ground_state": {"method": "r²SCAN+rVV10", "program": "dft", "energy_above_hull_meV_per_atom": 32, "magnetic_order": "none"}, "notes_on_the_results": {"notes": ["The gap of these bands, 0.27 eV, is well under HSE06's with spin–orbit coupling, 0.54, but HSE06 can overstate the gaps of such compounds, so either may be the nearer.", "The remaining notes are on the crystal's structure and ground state.", "In r²SCAN+rVV10, a gap as narrow as this crystal's is often half the real one, or less."]}, "run_times": {"this_property": ["r²SCAN+rVV10 single point with band energies, 5 runs (8 atoms, 120 k-points): from 10 s to 19 s (both of those: bands at 320 k-points) on 16 vCPUs (Intel Xeon), summing to 73 s.", "r²SCAN+rVV10 single point with band energies (8 atoms, 120 k-points, bands at 1 k-point): 17 s on 4 vCPUs (Intel Xeon).", "BoltzTraP2, band interpolation and Boltzmann transport (8 atoms, 2 bands, 569 irreducible k-points): 5 s on 4 vCPUs (Intel Xeon).", "Together these used 21 vCPU-minutes."]}}